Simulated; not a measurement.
{"formula": "Pd6Te", "space_group": "R-3m", "property": "electron–phonon coupling and superconductivity", "method": {"name": "An attempt at harmonic phonons and their coupling to the electrons by linear response in PBEsol, with spin–orbit coupling", "program": "dft", "known_error": "In our tests on 11 heavy superconductors it gave 0.4 to 3.4 times the measured transition temperatures, and typically 0.8 times."}, "notes": ["The second relaxation has no spin–orbit coupling.", "It's in PBEsol since we don't run r²SCAN's linear response with spin–orbit coupling."], "values": {"electron_phonon_coupling_lambda": null, "superconducting_temperature_K": null}, "structure": {"cell": {"a": 4.487, "c": 19.151}, "sites": [["Pd", "6c", 0, 0, 0.1403], ["Pd", "6c", 0, 0, 0.2876], ["Pd", "6c", 0, 0, 0.4327], ["Te", "3a", 0, 0, 0]], "relaxed_in": "r²SCAN", "starting_structure": "a calculated one from the Alexandria database"}, "ground_state": {"method": "r²SCAN", "program": "dft", "energy_above_hull_meV_per_atom": 43, "magnetic_order": "none"}, "notes_on_the_results": {"notes": ["No value is given. In PBEsol it has an imaginary harmonic phonon, of 1.5i meV at q = (0.25, 0.25, 0) in the reciprocal axes of the cell that is given, which is small enough to be an error of the meshes or the functional. In that phonon, Pd has 82% of the atoms' mean square displacement and Te 18%. That displacement is 69% along c and 31% in the plane of a and b. Of the mean square motion between Pd and its nearest neighbours (Pd and Te), nearly all is across the bonds. There were 2 runs, in which the phonons' mesh, the k-points and the Fermi surface's mesh stood for supercells of the following widths. At 12, 36 and 96 Å, a calculated phonon was imaginary, at 1.6i meV. At 12, 48 and 96 Å, a calculated phonon was imaginary, at 1.5i meV. For the linear response, the crystal was first relaxed again in PBEsol, where its volume is 2.7% smaller."]}, "run_times": {"this_property": ["PBEsol single point, 2 runs (7 atoms): 5 s (108 k-points) and 13 s (864 k-points) on 4 vCPUs (AMD EPYC).", "PBEsol relaxation (7 atoms, 338 k-points, 5 steps): 12 s on 4 vCPUs (AMD EPYC).", "PBEsol+SOC DFPT electron–phonon coupling with its ground state, Boltzmann resistivity and Eliashberg equations, completed despite an imaginary phonon, 2 runs (7 atoms, 16-point q-mesh, 8,192-point fine k- and q-mesh): 32 min (1,024 k-points) and 36 min (432 k-points) on 60 vCPUs (AMD EPYC).", "Together these used 68 vCPU-hours."]}}